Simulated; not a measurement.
{"formula": "HfZrZn6", "space_group": "P-6m2", "property": "plasma frequency and Fermi velocity", "method": {"name": "r²SCAN", "program": "The DFT code and BoltzTraP2 26.3.1", "known_error": "In our tests on 28 metals, its plasma frequencies missed the measured ones by 13% in the median and were mostly too high, most of all in the magnets Fe and FeSn, at 1.7 and 2.6 times the measured."}, "notes": ["BoltzTraP2 interpolated the bands from 152 irreducible k-points. The sums over the Fermi surface are at 300 K, without spin–orbit coupling. The plasma frequency is Drude's, unscreened. All electrons are taken to have one mean free path λ, which isn't calculated. Correlations that make electrons heavier are left out."], "structure": {"cell": {"a": 5.818, "c": 4.319}, "sites": [["Hf", "1a", 0, 0, 0], ["Zr", "1d", "1/3", "2/3", 0.5], ["Zn", "3j", 0.5104, 0.4896, 0], ["Zn", "3k", 0.8247, 0.1753, 0.5]], "relaxed_in": "r²SCAN", "starting_structure": "a calculated one, made by putting other elements into a structure from the Materials Project or the Crystallography Open Database and relaxing it with the learned potential PET-OMat"}, "values": {"plasma_frequency_eV": 4.34, "rms_fermi_velocity_1e5_m_per_s": 4.99, "resistivity_times_mean_free_path_1e-16_ohm_m2": 14.5, "lowest_plasma_frequency_eV": 4.17, "highest_plasma_frequency_eV": 4.42, "resistivity_times_mean_free_path_along_best_axis_1e-16_ohm_m2": 14.3, "resistivity_times_mean_free_path_along_worst_axis_1e-16_ohm_m2": 14.8}, "ground_state": {"method": "r²SCAN", "program": "dft", "energy_above_hull_meV_per_atom": 8, "magnetic_order": "none"}, "notes_on_the_results": {"notes": ["The plasma frequency is 4.42 eV in the ab plane and 4.17 along c, with a root mean square of 4.34. On their own k-mesh, these sums have 0.46 states per eV and atom at the Fermi level.", "The resistivity times λ is 14.3 × 10⁻¹⁶ Ω m² in the ab plane and 14.8 along c, with a harmonic mean of 14.5."]}, "run_times": {"this_property": ["r²SCAN single point with band energies, 2 runs (8 atoms, 441 k-points): 21 s (bands at 60 k-points) and 37 s (bands at 152 k-points) on 4 vCPUs (AMD EPYC).", "r²SCAN single point with band energies (8 atoms, 441 k-points, bands at 320 k-points): 20 s on 16 vCPUs (AMD EPYC).", "BoltzTraP2, band interpolation and Boltzmann transport, 2 runs (8 atoms): 8 s (4 bands, 60 irreducible k-points) and 10 s (5 bands, 152 irreducible k-points) on 4 vCPUs (AMD EPYC).", "Together these used 10 vCPU-minutes."]}}